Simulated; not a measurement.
{"formula": "Bi2Se3", "space_group": "R-3m", "property": "a dopant's or impurity's charge states, levels and formation energy", "of": {"defect": "interstitial Cr"}, "series": ["Guests between the atoms in Bi2Se3 (R-3m)", "Cr between the atoms in different crystals"], "results": {"r²SCAN+rVV10": {"method": {"name": "r²SCAN+rVV10 supercell at one k-point, searched from several starting structures in PBEsol, corrected for its size, and set against HSE06's band edges, with the energies of the states that are stable or nearly so from a larger supercell of 95 atoms at four k-points", "program": "VASP 6.6.1 for the supercells and the alignment of the band edges, and our DFT code for the host's permittivities, gap in HSE06 and competing phases, with our own scripts for the search, the relaxations and the size correction", "known_error": "As it's run here, against 10 measured levels of interstitials (all in Si or Ge), this method was 0.08 eV off on average, or 7% of the gap (18% at worst), where guessing mid-gap is 27% off. Any that it didn't find in the gap (2) count as at its edge. That passed our mark. For impurities of all sorts it missed our pass mark in Ge, since it lacked over a fifth of the levels and it often mistook the change from one guest to another: 29 levels were 24% of the gap off on average, and mostly too high. The tests of the method as it's run here weren't blind: the calculation, and our rules for which values count, were refined after results on those cases had been seen, though nothing was fitted to them. Formation energies were checked only for 8 interstitial 3d metals in Si, and were 0.43 eV (16%) from measured ones on average, and mostly too low.", "formation_energies": "They are VASP's, all lowered by 0.01 eV, which is our DFT code's difference from it on single points at a charge of +2, each with its own elements. That is because VASP's PAW files here are lighter."}, "values": {"host_band_gap_in_HSE06_eV": 0.81, "stable_charges": [3, 2, 1, 0], "further_charges_may_be_stable": true, "transition_levels": [{"charges": "+3/+2", "above_valence_band_eV": 0.38, "below_conduction_band_eV": 0.42}, {"charges": "+2/+1", "above_valence_band_eV": 0.76, "below_conduction_band_eV": 0.05}, {"charges": "+1/0", "above_valence_band_eV": null, "below_conduction_band_eV": null}], "formation_energy_with_fermi_level_at_valence_band_top_eV": {"+3": -0.58, "+2": -0.2, "+1": 0.56, "0": null}, "formation_energy_with_fermi_level_in_mid_gap_eV": 0.61, "growth_for_these_energies": {"favours_the_defect": "most", "chemical_potentials_from_elements_at_0_K_eV": {"Cr": -1.02}, "in_equilibrium_with": ["elemental Bi", "solid BiCrSe₃ (structure by analogy)"]}, "unpaired_electrons": {"+3": 3, "+2": 4, "+1": 5}}, "bader_charges": {"method": "Bader's partition of r²SCAN+rVV10's density in our DFT code, on VASP's structures and spins, in units of e. They are usually much smaller than formal charges.", "by_the_cell's_charge": {"+3": {"guest": 1.26, "nearest_neighbours": [{"element": "Se", "count": 6, "mean_charge": -0.72, "in_the_perfect_crystal": -0.66}]}, "+2": {"guest": 1.15, "nearest_neighbours": [{"element": "Se", "count": 6, "mean_charge": -0.74, "in_the_perfect_crystal": -0.66}]}, "+1": {"guest": 1.01, "nearest_neighbours": [{"element": "Bi", "count": 2, "mean_charge": 1.1, "in_the_perfect_crystal": 1.11}, {"element": "Se", "count": 6, "mean_charge": -0.75, "in_the_perfect_crystal": -0.66}]}}}, "second_code": {"method": "Our DFT code repeated the stable states in r²SCAN+rVV10 as single points on VASP's structures and spins, with its own PAW files and its own energies of the elements. It then searched each for a lower electronic state, with the spin free and the atoms held. The structures, the band edges, any change in a larger supercell and any hydrogen-like estimate are taken from the first calculation, so those aren't checked.", "levels_above_valence_band": {"(+3/+2)": {"VASP_eV": 0.38, "dft_eV": 0.41, "difference_as_percent_of_the_gap": 3.3}, "(+2/+1)": {"VASP_eV": 0.76, "dft_eV": 0.79, "difference_as_percent_of_the_gap": 4.1}}, "formation_energy_from_the_elements_in_mid_gap": {"VASP_eV": -0.41, "dft_eV": -0.41, "difference_as_percent": -1.2}, "search_by_charge": {"+3": "It found no state more than 0.05 eV lower.", "+2": "It found no state more than 0.05 eV lower.", "+1": "It found no state more than 0.05 eV lower."}}}, "HSE06": {"method": {"name": "HSE06 supercell at one k-point, with the atoms relaxed from where r²SCAN+rVV10 left them after a search in PBEsol, and corrected for its size, with r²SCAN+rVV10's changes of energy in a larger supercell of 95 atoms at four k-points", "program": "Our DFT code, after the semilocal runs in VASP 6.6.1, with our own scripts for the search, the relaxations and the size correction", "known_error": "As it's run here, against 9 measured levels of interstitials (all in Si or Ge), this method was 0.13 eV off on average, or 12% of the gap (28% at worst), where guessing mid-gap is 26% off. Any that it didn't find in the gap (2) count as at its edge. That missed our pass mark, since it lacked over a fifth of the levels. It gave no value for 1 more. For impurities of all sorts it missed our pass mark in Ge, since it lacked over a fifth of the levels and it often mistook the change from one guest to another: 30 levels were 24% of the gap off on average, and mostly too high. The tests of the method as it's run here weren't blind: the calculation, and our rules for which values count, were refined after results on those cases had been seen, though nothing was fitted to them."}, "values": {"host_band_gap_eV": 0.84, "stable_charges": null, "transition_levels": [{"charges": "+3/+2", "above_valence_band_eV": 0.23, "below_conduction_band_eV": 0.61}, {"charges": "+2/+1", "above_valence_band_eV": null, "below_conduction_band_eV": null}, {"charges": "+1/0", "above_valence_band_eV": null, "below_conduction_band_eV": null}], "capture_of_a_carrier": {"check_of_the_relaxation_energy": {"method": "r²SCAN+rVV10 in VASP, on its own structures, corrected for each cell's size", "in_the_first_supercell_at_one_k_point_eV": 0.2, "in_95_atoms_with_four_k_points_eV": 0.16}, "charge_before": 3, "captures": "electron", "zero_phonon_line_eV": 0.61, "relaxation_energy_eV": 0.28, "mean_phonon_energy_meV": 16, "huang_rhys_factor": 17.2, "classical_barrier_to_nonradiative_capture_eV": 0.09, "emission_peak_if_radiative_eV": 0.33, "emission_width_at_300_K_eV": 0.29}}}, "DD-RSH-CAM": {"method": {"name": "DD-RSH-CAM supercell at one k-point, with the atoms relaxed from where r²SCAN+rVV10 left them after a search in PBEsol, and corrected for its size, with r²SCAN+rVV10's changes of energy in a larger supercell of 95 atoms at four k-points", "program": "Our DFT code, after the semilocal runs in VASP 6.6.1, with our own scripts for the search, the relaxations and the size correction", "known_error": "As it's run here, against 9 measured levels of interstitials (all in Si or Ge), this method was 0.23 eV off on average, or 20% of the gap (54% at worst), and mostly too high, where guessing mid-gap is 26% off. Any that it didn't find in the gap (2) count as at its edge. That missed our pass mark, since it lacked over a fifth of the levels. It gave no value for 1 more. For impurities of all sorts it missed our pass mark in Ge, since it lacked over a fifth of the levels and it often mistook the change from one guest to another: 30 levels were 23% of the gap off on average, and mostly too high. The tests of the method as it's run here weren't blind: the calculation, and our rules for which values count, were refined after results on those cases had been seen, though nothing was fitted to them."}, "values": {"host_band_gap_eV": 0.75, "stable_charges": null, "transition_levels": [{"charges": "+2/+1", "above_valence_band_eV": null, "below_conduction_band_eV": null}, {"charges": "+1/0", "above_valence_band_eV": null, "below_conduction_band_eV": null}]}}}, "formation_energy_from_the_elements_in_mid_gap": {"about": "The guest comes from its element at 0 K, and any atom that it replaces returns to its own, so no compound limits their chemical potentials. The Fermi level is in the middle of HSE06's gap, and each method has its own lowest charge there. The elements have r²SCAN's structures and magnetic orders in each method, but for weak moments and moves worth under 0.05 eV, and any change that r²SCAN found in a larger supercell is added in each. Unless it's noted otherwise, the r²SCAN and rev-vdW-DF2 values are VASP's, shifted by our DFT code's difference from it on single points in r²SCAN. The HSE06 value comes from the same code and supercells as its levels, with no dispersion forces. The rev-vdW-DF2 value comes from single points in VASP on r²SCAN's structures and spins, at each charge within 0.5 eV of the lowest in r²SCAN. HSE06's and rev-vdW-DF2's formation energies haven't been checked against measurements. The charge in mid-gap is +2 in r²SCAN+rVV10, +3 in rev-vdW-DF2.", "r²SCAN+rVV10": {"program": "VASP, shifted towards our DFT code", "charge": 2, "energy_eV": -0.41}, "HSE06": {"no_value": "It isn't settled in this method."}, "rev-vdW-DF2": {"program": "VASP, shifted towards our DFT code", "charge": 3, "energy_eV": 0.02}, "agreement": {"on_the_sign": "too near zero to tell", "spread_eV": 0.43, "spread_as_percent_of_the_mean_size": 200}}, "explaining_quantities": {"about": "These are for the first supercell, and the charges that came out stable, except those whose energy is only an estimate. Each functional relaxes from the last one's structure, and stops once it's predicted to gain under 8 meV more (16 in r²SCAN, after its first step), so distances may be a few hundredths of an Å off its own minimum, or still the last one's. One k-point can split bonds that should be equal, by as much as 6% for a soft centre in a narrow gap, and so a splitting of that size doesn't show a real distortion. A guest's move off its site may be false too. Orbitals are Kohn–Sham ones at the supercell's one k-point, which misses the band edges, and count from that functional's own valence-band top with no correction for the cell's charge, so they aren't transition levels. The nearest atoms needn't all be bonded.", "host_band_edges_on_r²SCAN+rVV10's_structure_with_the_mean_potentials_aligned": {"r²SCAN+rVV10": {"valence_band_top_eV": 0.0, "conduction_band_bottom_eV": 0.59}, "HSE06": {"valence_band_top_eV": -0.17, "conduction_band_bottom_eV": 0.64}}, "host_static_permittivity_in_r²SCAN_principal_values": [14.5, 81.7, 81.7], "r²SCAN+rVV10": {"moments_and_shares": "within VASP's atomic spheres", "by_charge": {"+3": {"nearest_atoms_Å": {"Se": [2.6, 2.6, 2.61, 2.61, 2.61, 2.61]}, "largest_move_of_a_host_atom_Å": 0.35, "the_cell's_moment_μB": 3, "moment_on_the_guest_μB": 2.89, "highest_filled_orbital": {"eV": -0.3, "percent_on_the_guest": 3}, "lowest_empty_orbital": {"eV": 0.64, "percent_on_the_guest": 45}}, "+2": {"nearest_atoms_Å": {"Se": [2.63, 2.63, 2.64, 2.65, 2.72, 2.72], "Bi": [3.28, 3.28]}, "largest_move_of_a_host_atom_Å": 0.32, "the_cell's_moment_μB": 4, "moment_on_the_guest_μB": 3.31, "highest_filled_orbital": {"eV": 0.45, "percent_on_the_guest": 52}, "lowest_empty_orbital": {"eV": 0.89, "percent_on_the_guest": 54}}, "+1": {"nearest_atoms_Å": {"Se": [2.67, 2.67, 2.7, 2.7, 2.71, 2.72], "Bi": [3.23, 3.24]}, "largest_move_of_a_host_atom_Å": 0.28, "the_cell's_moment_μB": 5, "moment_on_the_guest_μB": 3.59, "highest_filled_orbital": {"eV": 0.79, "percent_on_the_guest": 57}, "lowest_empty_orbital": {"eV": 1.11, "percent_on_the_guest": 1}}}}, "HSE06": {"moments_and_shares": "Hirshfeld's and Voronoi's, in our DFT code", "by_charge": {"+3": {"is_settled": false, "nearest_atoms_Å": {"Se": [2.61, 2.61, 2.61, 2.61, 2.61, 2.61]}, "largest_move_of_a_host_atom_Å": 0.35, "the_cell's_moment_μB": 3, "moment_on_the_guest_μB": 3.2, "highest_filled_orbital": {"eV": -0.29, "percent_on_the_guest": 1}, "lowest_empty_orbital": {"eV": 1.03, "percent_on_the_guest": 32}}, "+2": {"is_settled": false, "nearest_atoms_Å": {"Se": [2.64, 2.64, 2.67, 2.67, 2.77, 2.78], "Bi": [3.28, 3.28]}, "largest_move_of_a_host_atom_Å": 0.32, "the_cell's_moment_μB": 4, "moment_on_the_guest_μB": 3.69, "highest_filled_orbital": {"eV": 0.06, "percent_on_the_guest": 28}, "lowest_empty_orbital": {"eV": 1.39, "percent_on_the_guest": 1}}}}, "DD-RSH-CAM": {"moments_and_shares": "Hirshfeld's and Voronoi's, in our DFT code", "by_charge": {"+2": {"is_settled": false, "nearest_atoms_Å": {"Se": [2.66, 2.66, 2.68, 2.69, 2.79, 2.79], "Bi": [3.29, 3.29]}, "largest_move_of_a_host_atom_Å": 0.34, "the_cell's_moment_μB": 4, "moment_on_the_guest_μB": 3.75, "highest_filled_orbital": {"eV": -0.28, "percent_on_the_guest": 10}, "lowest_empty_orbital": {"eV": 1.29, "percent_on_the_guest": 1}}}}}, "structure": {"host": {"relaxed_in": "r²SCAN+rVV10", "relaxed_by": "our DFT code", "cell": {"a": 4.145, "c": 29.28}, "sites": [["Bi", "6c", 0, 0, 0.3994], ["Se", "3a", 0, 0, 0], ["Se", "6c", 0, 0, 0.2143]], "starting_structure": "a measured one from the Crystallography Open Database"}, "defect_in_r²SCAN+rVV10": {"supercell_vectors_Å": [[-10.362, 3.589, 0.0], [-4.145, -4.786, -9.76], [-6.217, -5.982, 9.76]], "the_16_nearest_atoms_from_the_guest_by_charge_Å": {"+3": [["Se", 1.89, 1.06, 1.44], ["Se", -1.89, -1.06, -1.44], ["Se", 1.9, -1.07, -1.43], ["Se", -1.9, 1.06, 1.43], ["Se", -0.04, 2.19, -1.42], ["Se", 0.04, -2.19, 1.42], ["Bi", -0.02, 0.0, -3.31], ["Bi", 0.01, 0.0, 3.31], ["Se", 4.17, 2.37, -1.35], ["Se", -4.18, -2.37, 1.35], ["Se", -0.04, 4.83, 1.36], ["Se", 0.03, -4.83, -1.36], ["Bi", 2.16, 3.55, -2.85], ["Bi", -2.17, -3.56, 2.85], ["Se", 4.2, -2.46, 1.39], ["Se", -4.2, 2.45, -1.39]], "+2": [["Se", -0.03, 2.21, -1.42], ["Se", 0.03, -2.21, 1.42], ["Se", 1.92, 1.09, 1.45], ["Se", -1.93, -1.09, -1.45], ["Se", 1.97, -1.14, -1.49], ["Se", -1.97, 1.13, 1.5], ["Bi", -0.01, -0.02, -3.28], ["Bi", 0.0, 0.01, 3.28], ["Se", 4.16, 2.39, -1.34], ["Se", -4.17, -2.39, 1.35], ["Se", -0.04, 4.8, 1.36], ["Se", 0.03, -4.81, -1.36], ["Bi", 2.14, 3.55, -2.86], ["Se", 4.18, -2.45, 1.39], ["Se", -4.19, 2.44, -1.39], ["Bi", -2.15, -3.56, 2.86]], "+1": [["Se", 1.94, -1.13, -1.45], ["Se", -1.95, 1.12, 1.45], ["Se", 1.98, 1.12, 1.45], ["Se", -1.99, -1.13, -1.44], ["Se", -0.03, 2.3, -1.44], ["Se", 0.02, -2.3, 1.44], ["Bi", -0.02, -0.01, -3.23], ["Bi", 0.01, 0.0, 3.24], ["Se", -0.03, 4.78, 1.37], ["Se", 4.15, 2.39, -1.36], ["Se", 0.02, -4.8, -1.36], ["Se", -4.16, -2.4, 1.37], ["Se", -4.15, 2.43, -1.38], ["Se", 4.15, -2.44, 1.39], ["Bi", 2.09, 3.58, -2.9], ["Bi", 2.03, 3.61, 2.92]]}}}, "notes": {"on all the methods": ["Charges from +6 to 0 were calculated, in a supercell of 50 atoms whose images lie 11.0 Å apart. There, at one mean-value k-point, away from Γ, VASP relaxed 128 defect structures with PBEsol, and then, with r²SCAN+rVV10, the best at each charge that the defect held. A relaxation stops, often at its first step in the second functional, once it is predicted to gain under 4 meV more in the first or 8 meV in the second (16 after its first step), and that gain is counted. One that runs out of steps may have up to 50 meV left. The size correction (after Kumagai and Oba) uses a static permittivity of 15 to 82 by axis. Of the structures in PBEsol, 72 began from random places, at charges of +3, +2 and +1. An earlier best structure at each such charge was also relaxed further in PBEsol, towards a tolerance of 0.2 meV. Where PBEsol left other forms near the best there, the lowest few were relaxed in r²SCAN+rVV10 too. Last, five in PBEsol began from the best structure of a nearby charge. That stage found no clearly lower state that is counted.", "Only its likeliest places and some random ones were calculated, so a lower one may have been missed.", "A guest that takes a host atom's site, and leaves that atom between the others, can count as this defect too, but the search often misses such forms. The values aren't compared with those of the two as separate defects, which may cost less.", "Only the nearest neighbours are listed, so longer bonds may be left out.", "Every value leaves out spin–orbit coupling, which in r²SCAN+rVV10 narrows the host's gap by 0.55 eV (91%).", "The host was relaxed with its symmetry kept. On a coarser k-mesh that both codes took, VASP's gap with the supercell's PAW files differs from our DFT code's in HSE06 by +0.001 eV (+0.1%), and in DD-RSH-CAM by +0.022 eV (+3.0%).", "DD-RSH-CAM's share of exact exchange comes from the electronic permittivity in r²SCAN, and wasn't made self-consistent. Fitted to the screening in the random-phase approximation on r²SCAN's bands, its inverse range is 1.19 Å⁻¹.", "Spin–orbit coupling closes the host's gap in r²SCAN, or nearly does, and may invert its bands, so that gap's change may understate how far the edges move.", "The search can still miss a lower structure. In 91 settled defects of a random sample, twelve further random starting structures at each charge that they held lowered the least energy at some Fermi level by over 0.1 eV in 11, in r²SCAN's first supercell. The median of those falls was 0.4 eV (17% of the gap), and the largest 1.9 eV. Counting unstable charges too, 27 of 424 states fell by over 0.1 eV. This record's search had one more round than was tested there, and how often that still misses a structure wasn't measured.", "To scale any error here, 0.1 eV is 12% of this crystal's gap in HSE06. The tests and other runs of ours that the methods' notes cite mostly used earlier builds of the programs."], "on r²SCAN+rVV10": ["Aligned by the mean electrostatic potential, HSE06's valence-band top lies 0.17 eV below r²SCAN+rVV10's, and its conduction-band bottom 0.05 eV above r²SCAN+rVV10's, whose gap is 0.59 eV with the supercell's settings. Unless it is said below, a deep level stays put while those edges move, so its depth changes by that edge's shift.", "With r²SCAN+rVV10, VASP also relaxed the states that are stable or nearly so in a larger supercell, of 95 atoms whose images lie 14.3 Å apart, and corrected them likewise. That changed their energies by +0.38 eV at +3, +0.16 eV at +2 and −0.04 eV at +1. In that cell they and the perfect crystal were last relaxed with four k-points in place of one, which by itself changed their energies by up to 0.06 eV. The results include those changes, while the structures and the relaxation that follows a capture are the first cell's. Any other charge takes the change of the nearest one that was repeated. Counting from the valence-band top, the first cell alone gave (+3/+2) at 0.61 eV; (+2/+1) not settled; (+1/0) not settled. A still larger cell might move (+3/+2) and the formation energy by up to as much again, either way.", "The level (+1/0) isn't given: a further electron may well be held like the one before it, but this method can't show how deeply. It isn't known whether the defect can turn negative.", "At a charge of +3, with three unpaired electrons and 90% of the atoms' spin on one Cr, it has 6 Se at 2.61 Å. At a charge of +2, with four unpaired electrons and 90% of the atoms' spin on one Cr, it has 6 Se at 2.63 to 2.72 Å. At a charge of +1, with five unpaired electrons and 84% of the atoms' spin on one Cr, it has 6 Se at 2.67 to 2.72 Å and 2 Bi at 3.24 Å.", "From its element at 0 K, whatever else that would form, it costs 1.02 eV less.", "At a charge of +3 the defect can capture an electron from the conduction-band bottom, which frees 0.42 eV. The atoms then move, by 2.6 amu^½ Å in mass-weighted distance, and give 0.20 eV to phonons, so the emission peaks at 0.23 eV. Of that relaxation, 0.03 eV is the correction for the cell's size, mostly for the ions' polarisation beyond it. The motion and its forces are only those within the cell. The two states' parabolas cross 0.07 eV up, which is the classical barrier to capture without light. Any error in HSE06's gap passes into these energies. With the atoms held, the captured electron's level lies near its band as the supercell's own run has that, which needn't be at the edge from which these energies count. So it may be mixed with that band's states, which would weaken the forces, and the phonons' energy, the Huang–Rhys factor and any emission's width aren't settled. This isn't the light of a transition within Cr's own d or f shells, which wasn't calculated. By these energies so much of what the capture frees goes to phonons that it would hardly give light, so its peak is only for information. In our tests of an earlier version of this method in GaN, emission peaks were 0.15 to 0.9 eV too low, or 4 to 26% of its gap.", "Where Cr has a partly filled d or f shell, its levels are less sure, since r²SCAN misplaces such a shell. At a charge of +6 a state with two unpaired electrons lay lowest in PBEsol, but had some of its charge in a band. So the one that was kept, with no unpaired electrons, may be an excited state, and that charge more stable than it seems.", "These further numbers aren't settled. By r²SCAN+rVV10's own states, at +6, +5, +4, +3, +2, +1 and 0, (+1/0) lies 2.55 eV inside the conduction band. A level so far inside a band says little of the defect, since one of its two states is then far from the lowest at its charge.", "These numbers aren't settled, and are only for information. With the Fermi level at the valence-band top, the formation energy came out at 1.37 eV or less at a charge of 0. A bound isn't a run's energy, but that of the next charge with a weakly bound carrier added.", "With the Fermi level at the valence-band top, the formation energy is 0.58 eV at a charge of +5. By these runs that charge is never stable, and in a larger cell the defect may not keep it.", "No formation energy is given at a charge of +6, where the spin that lay lowest in PBEsol had some of its charge in a band, so that the one that was kept may be an excited state.", "With the Fermi level less than 0.19 eV above the valence-band top its energy is below zero, so it would form until it had pushed the Fermi level back.", "The chemical potentials rest on energies at 0 K in r²SCAN+rVV10, by our DFT code, of the elements, the host and any competing phases, each relaxed within its symmetry and searched for lower magnetic states in small cells. Those phases were picked from lists of known and predicted crystals by earlier calculations and learned potentials' estimates, so one may have been missed. Unmeasured cells that seem to be only the host with a little of the guest weren't counted.", "The potentials depend on a compound of which our lists have no measured structure. If it isn't really so stable, the defect would usually cost less."], "on HSE06": ["Our DFT code then relaxed the perfect cell and nine of the defect's structures in HSE06, on the same lattice but without dispersion forces. The perfect cell's atoms moved by up to 0.03 Å, which gained 0.04 eV, and the defect's structures were given the same moves beforehand. The valence-band top and the gap of 0.84 eV are HSE06's by our DFT code for the crystal's own cell, whose atoms were relaxed likewise, but on a k-mesh and with its symmetry kept. That widened the gap by 0.03 eV.", "At each structure's end our DFT code searched for a lower electronic state, with the net spin free. The atoms were held in that search, so it can miss a state that is lower only once they have moved. At a charge of +6 it found a state 0.21 eV lower, with a net moment of 0.0 μB, which isn't counted, since a carrier is in a band or a wide orbital there, which gains too much by exchange with itself in so small a cell.", "With r²SCAN+rVV10, VASP also relaxed the states that are stable or nearly so in a larger supercell, of 95 atoms whose images lie 14.3 Å apart, and corrected them likewise. That changed their energies by +0.38 eV at +3, +0.16 eV at +2 and −0.04 eV at +1. In that cell they and the perfect crystal were last relaxed with four k-points in place of one, which by itself changed their energies by up to 0.06 eV. HSE06 wasn't run in that cell, and its energies at those charges are given the same changes. A still larger cell might move a level by up to as much again, either way. Any other charge takes the change of the nearest one that was repeated.", "As the Fermi level rises through the gap, the defect's charge seems to go from +3 to +2, then +1, then 0. (+3/+2) lies 0.23 eV above the valence-band top and 0.61 eV below the conduction-band bottom. (+2/+1) isn't settled: at a charge of +1, a further electron may well be held like the one before it, but this method can't show by how much. (+1/0) isn't settled: at a charge of +1, a further electron may well be held like the one before it, but this method can't show by how much. It isn't known whether the defect can turn negative.", "Counting from the valence-band top, the study from r²SCAN+rVV10's energies, in HSE06's gap of 0.81 eV on r²SCAN's structure, has (+3/+2) at 0.38 eV; (+2/+1) at 0.76 eV; (+1/0) not settled.", "At a charge of +3, with three unpaired electrons and 92% of the atoms' spin on one Cr, it has 6 Se at 2.61 Å. At a charge of +2, with four unpaired electrons and 92% of the atoms' spin on one Cr, it has 6 Se at 2.64 to 2.78 Å.", "In HSE06 some of the charge is in a band at a charge of +5 and 0, so those are left out.", "The defect's own relaxation in HSE06 gained 0.10 eV at +6, 0.02 eV at +4, 0.01 eV at +3, 0.02 eV at +2 and 0.02 eV at +1.", "At a charge of +3 the defect can capture an electron from the conduction-band bottom, which frees 0.61 eV. The atoms then move, by 3.2 amu^½ Å in mass-weighted distance, and give 0.28 eV to phonons, so the emission peaks at 0.33 eV. Of that relaxation, 0.04 eV is the correction for the cell's size, mostly for the ions' polarisation beyond it. The motion and its forces are only those within the cell. By the forces that set off that motion, the phonons' mean energy is 16 meV, and so the Huang–Rhys factor is 17. That makes the band 0.16 eV wide at half its height in the cold, and 0.29 eV at 300 K. The two states' parabolas cross 0.09 eV up, which is the classical barrier to capture without light. Any error in HSE06's gap passes into these energies. Stiff modes rule the phonons' mean energy, so the Huang–Rhys factor is a lower bound. This isn't the light of a transition within Cr's own d or f shells, which wasn't calculated. This hybrid's light, as it's calculated here, wasn't checked against measurement.", "Where Cr has a partly filled d or f shell, its levels are less sure, since its starting structures and spins come from semilocal functionals, and a hybrid too can misplace such a shell. That near the valence-band top, and at so high a charge, (+3/+2) may not lie in the gap at all, given the error of the correction for the cell's size.", "These further numbers aren't settled. A state at a charge of 0 isn't counted, since some of the charge is in a band. If it is counted, then by HSE06's own states, at +6, +5, +4, +3, +2, +1 and 0, (+2/+1) lies 0.12 eV inside the conduction band, and (+1/0) lies 0.42 eV inside the conduction band. The energy of so spread an electron depends on the cell. At its one k-point, the perfect crystal's lowest empty level lies 0.55 eV above the conduction-band bottom, and the electron gains up to 0.09 eV by exchange with itself."], "on DD-RSH-CAM": ["Our DFT code then relaxed the perfect cell and nine of the defect's structures in DD-RSH-CAM, on the same lattice but without dispersion forces. The perfect cell's atoms moved by up to 0.01 Å, which gained 0.01 eV, and the defect's structures were given the same moves beforehand. The valence-band top and the gap of 0.75 eV are DD-RSH-CAM's by our DFT code for the crystal's own cell, whose atoms were relaxed likewise, but on a k-mesh and with its symmetry kept. That widened the gap by 0.02 eV. DD-RSH-CAM's share of exact exchange falls from 100% at short range to 6% at long range, which is the inverse of the crystal's electronic permittivity, and is half way between at 0.4 Å.", "At each structure's end our DFT code searched for a lower electronic state, with the net spin free. The atoms were held in that search, so it can miss a state that is lower only once they have moved. For the states that count it found none more than 0.03 eV lower.", "With r²SCAN+rVV10, VASP also relaxed the states that are stable or nearly so in a larger supercell, of 95 atoms whose images lie 14.3 Å apart, and corrected them likewise. That changed their energies by +0.38 eV at +3, +0.16 eV at +2 and −0.04 eV at +1. In that cell they and the perfect crystal were last relaxed with four k-points in place of one, which by itself changed their energies by up to 0.06 eV. DD-RSH-CAM wasn't run in that cell, and its energies at those charges are given the same changes. A still larger cell might move a level by up to as much again, either way. Any other charge takes the change of the nearest one that was repeated.", "As the Fermi level rises through the gap, the defect's charge seems to go from +2 to +1, then 0. (+2/+1) isn't settled: at a charge of +1, a further electron may well be held like the one before it, but this method can't show by how much. (+1/0) isn't settled: at a charge of +1, a further electron may well be held like the one before it, but this method can't show by how much. It isn't known whether the defect can turn negative.", "Counting from the valence-band top, the study from r²SCAN+rVV10's energies, in HSE06's gap of 0.8 eV, has (+3/+2) at 0.38 eV; (+2/+1) at 0.76 eV; (+1/0) not settled. That puts (+3/+2) 0.42 eV and (+2/+1) 0.05 eV below HSE06's conduction-band bottom.", "At a charge of +2, with four unpaired electrons and 94% of the atoms' spin on one Cr, it has 6 Se at 2.66 to 2.79 Å.", "In DD-RSH-CAM some of the charge is in a band at a charge of +6, +5, +4, +1 and 0, so those are left out.", "The defect's own relaxation in DD-RSH-CAM gained 0.01 eV at +3 and 0.05 eV at +2.", "Where Cr has a partly filled d or f shell, its levels are less sure, since its starting structures and spins come from semilocal functionals, and a hybrid too can misplace such a shell.", "These further numbers aren't settled. States at a charge of +1 and 0 aren't counted, since some of the charge is in a band. If they are counted, then by DD-RSH-CAM's own states, at +6, +5, +4, +3, +2, +1 and 0, (+2/+1) lies 0.24 eV inside the conduction band, and (+1/0) lies 0.38 eV inside the conduction band. The energy of so spread an electron depends on the cell. At its one k-point, the perfect crystal's lowest empty level lies 0.55 eV above the conduction-band bottom, and the electron gains up to 0.11 eV by exchange with itself."]}, "run_times": ["HSE06 single point, with a search for lower states, in our DFT code, 2 runs (50 to 51 atoms): 289 to 656 s each on 8 vCPUs (AMD EPYC).", "HSE06 relaxation, with a search for lower states, in our DFT code, 10 runs (50 to 51 atoms): 289 to 4,953 s each on 8 vCPUs (AMD EPYC, Intel Xeon).", "HSE06 band edges of the host in our DFT code, 2 runs (5 atoms): 9 to 12 s each on 16 vCPUs (AMD EPYC).", "HSE06 relaxation of the host's own cell in our DFT code (5 atoms): 45 s on 8 vCPUs (Intel Xeon).", "DD-RSH-CAM single point, with a search for lower states, in our DFT code (50 atoms): 1,283 s on 8 vCPUs (Intel Xeon).", "DD-RSH-CAM relaxation, with a search for lower states, in our DFT code, 10 runs (50 to 51 atoms): 475 to 12,444 s each on 8 vCPUs (AMD EPYC, Intel Xeon).", "DD-RSH-CAM band edges of the host in our DFT code, 2 runs (5 atoms): 12 to 19 s each on 16 vCPUs (AMD EPYC).", "DD-RSH-CAM relaxation of the host's own cell in our DFT code (5 atoms): 32 s on 8 vCPUs (AMD EPYC).", "HSE06 single point of a reference in our DFT code (2 atoms): 29 s on 8 vCPUs (AMD EPYC).", "r²SCAN+rVV10 single point, with a search for lower states, in our DFT code, 4 runs (50 to 51 atoms): 74 to 148 s each on 8 vCPUs (AMD EPYC, Intel Xeon).", "r²SCAN+rVV10 single point of a reference in our DFT code (2 atoms): 6 s on 8 vCPUs (AMD EPYC)."]}